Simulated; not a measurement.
{"formula": "NaCaSiO3(OH)", "space_group": "P2_1", "property": "electric field gradients and quadrupole couplings", "method": {"name": "r²SCAN", "program": "dft", "known_error": "In our tests on 74 crystals, 83 quadrupole couplings of various elements lay typically 10% from the measured ones, and within 25% four times in five, though small ones can be far off."}, "notes": ["The gradients are for atoms at rest. Vzz is the tensor's principal value of largest size. A coupling is the size of eQVzz/h, for the isotope's tabulated quadrupole moment Q (Stone, IAEA, INDC(NDS)-0833, 2021). A site's number counts its element's sites in the structure's order.", "Our tests had no ²H. Where water or a CH₃, NH₃ or NH₄ group turns, a measured coupling is an average, and can be far smaller.", "The remaining notes are on the crystal's structure and ground state.", "The gap in r²SCAN is typically 20 to 30% too narrow, by our tests."], "values": {"sites": {"Na": {"Vzz_1e21_V_per_m2": 1.85, "asymmetry": 0.46, "Vzz_axis": "at 75° to its shortest bond (to O)", "isotope": "23Na", "quadrupole_coupling_size_MHz": 4.66, "highest_NQR_line_MHz": 2.41}, "Ca": {"Vzz_1e21_V_per_m2": -1.9, "asymmetry": 0.19, "isotope": "43Ca", "quadrupole_coupling_size_MHz": 1.87, "highest_NQR_line_MHz": 0.4}, "H": {"Vzz_1e21_V_per_m2": 1.86, "asymmetry": 0.14, "isotope": "2H", "quadrupole_coupling_size_MHz": 0.129, "highest_NQR_line_MHz": 0.101}, "Si": {"Vzz_1e21_V_per_m2": 3.26, "asymmetry": 0.33}, "O1": {"Vzz_1e21_V_per_m2": 4.03, "asymmetry": 0.32, "isotope": "17O", "quadrupole_coupling_size_MHz": 2.5, "highest_NQR_line_MHz": 0.734}, "O2": {"Vzz_1e21_V_per_m2": 4.23, "asymmetry": 0.1, "isotope": "17O", "quadrupole_coupling_size_MHz": 2.62, "highest_NQR_line_MHz": 0.784}, "O3": {"Vzz_1e21_V_per_m2": 4.26, "asymmetry": 0.54, "isotope": "17O", "quadrupole_coupling_size_MHz": 2.64, "highest_NQR_line_MHz": 0.753}, "O4": {"Vzz_1e21_V_per_m2": 8.66, "asymmetry": 0.76, "isotope": "17O", "quadrupole_coupling_size_MHz": 5.36, "highest_NQR_line_MHz": 1.48}}}, "structure": {"cell": {"a": 5.4, "b": 7.033, "c": 5.453, "beta": 116.46}, "sites": [["Na", "2a", 0.1376, 0, 0.2572], ["Ca", "2a", 0.504, 0.2516, -0.007], ["H", "2a", 0.4603, 0.268, 0.4639], ["Si", "2a", 0.1566, 0.5116, 0.3737], ["O", "2a", 0.1755, 0.0024, 0.802], ["O", "2a", 0.2651, 0.5047, 0.7032], ["O", "2a", 0.2885, 0.6928, 0.2884], ["O", "2a", 0.2888, 0.315, 0.2948]], "relaxed_in": "r²SCAN", "starting_structure": "a measured one from the Crystallography Open Database"}, "ground_state": {"method": "r²SCAN", "program": "dft", "energy_above_hull_meV_per_atom": 0, "magnetic_order": "none"}, "run_times": {"this_property": ["r²SCAN single point with electric field gradients (16 atoms, 192 k-points): 24 s on 4 vCPUs (AMD EPYC)."]}}